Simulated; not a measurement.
{"formula": "PuSe2", "space_group": "P4/nmm", "property": "band gap", "method": {"name": "HSE06, without phonons or spin–orbit coupling", "program": "dft", "known_error": "In our tests HSE06 left no gap in two magnets that are measured to have one of about 1 eV or more."}, "notes": ["The calculation keeps the crystal's symmetry, so it could miss a gap that needs orbitals or charges to order, or atoms to pair.", "The remaining notes are on the crystal's structure and ground state.", "A real form can lie above another if it is made at high pressure or temperature. DFT can also misrank two forms, as r²SCAN puts rutile above anatase, and hcp Co above bcc.", "A partly filled 5f shell has several states in r²SCAN, and a calculation can end in one that is up to 0.1 eV per atom above the lowest, with another gap and another ranking of the magnetic orders.", "r²SCAN puts the filled 5f levels of plutonium too high and the empty ones too low, which can close a gap, and then makes its magnetic order unreliable.", "r²SCAN can give a metal moments that are too large, or that the real one lacks, and can choose the wrong order."], "caution": "The crystal's structure or ground state is in some doubt; see the notes after the results.", "values": {"band_gap_eV": 0.0}, "structure": {"origin_choice": 2, "cell": {"a": 4.135, "c": 8.397}, "sites": [["Pu", "2c", 0.25, 0.25, 0.2752], ["Se", "2a", 0.75, 0.25, 0], ["Se", "2c", 0.25, 0.25, 0.6379]], "relaxed_in": "r²SCAN", "starting_structure": "a calculated one from the Materials Project"}, "ground_state": {"method": "r²SCAN", "program": "dft", "energy_above_hull_meV_per_atom": 13, "band_gap_eV": 0.0, "band_gap_with_spin_orbit_eV": 0.0, "magnetic_order": "ferromagnetic"}, "notes_on_the_results": {"notes": ["Neither spin has a gap at the Fermi level in HSE06.", "The remaining notes are on the crystal's structure and ground state.", "The crystal lies 13 meV per atom above another structure of this formula, one built by analogy with a form of NdSe₂, in space group P2_1/c.", "The ground state's moments on plutonium are the spins alone, without the orbital moments that spin–orbit coupling brings. The real moments on plutonium, and their order, may be quite different, or they may vanish.", "Spin–orbit coupling takes the ground state's density of states at the Fermi level from 0.62 to 0.44 per eV per atom. So large a change may come from a sharp peak, and is then unreliable."]}, "run_times": {"this_property": ["HSE06 single point with band energies, 2 runs (6 atoms, 128 k-points, bands at 8 k-points, spin-polarised): 3.6 to 3.7 min each on 16 vCPUs (AMD EPYC).", "PBEsol+U single point, 3 runs (6 atoms, 16 k-points, spin-polarised): 3 to 5 s each on 4 vCPUs (AMD EPYC), summing to 12 s.", "PBEsol+U search for the lowest filling of the orbitals (6 atoms, 16 k-points, spin-polarised, light settings): 25 s on 4 vCPUs (AMD EPYC).", "Together these used 2.0 vCPU-hours."]}}